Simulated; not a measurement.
{"formula": "Mg14ZrBi", "space_group": "P-6m2", "property": "relaxed structure and formation energy", "method": {"name": "r²SCAN", "program": "dft", "known_error": "On alloys and other crystals with few anions or none in our tests, it missed measured formation enthalpies by 0.05 eV per atom and volumes by 1.5% on average. Its competing phases and elements may have used any of our builds. Put on one zero, their energies agreed within 0.13 meV per atom in nine of ten, but about one magnetic run in fifty ended in another state."}, "notes": ["A learned potential took the relaxation's first steps, and DFT finished it. No distortion of lower symmetry was looked for, except any that an order of spins or orbitals brings, so the crystal may be unstable against one.", "The values with spin–orbit coupling rest on a further run, with no atom moved. All the others leave it out.", "The hull is built from a list of measured and predicted phases of these elements, in the same method. Most of those were relaxed by a learned potential and then loosely by DFT, which in a few left the potential's cell as it was.", "In our tests the cohesive energies of 22 transition metals missed by 0.4 eV per atom on average, and a compound carries its elements' errors in proportion.", "Without spin–orbit coupling, which lowers free atoms of Tl, Pb, Bi and Po, the cohesive energy is too high.", "The states at the Fermi level are averaged over about 0.1 eV.", "A label such as Mg1 counts that element's sites, in the structure's order.", "The formation energy is relative to hcp Mg, ω-Zr (lower in r²SCAN than its usual form) and rhombohedral Bi.", "The relaxed crystal is itself among the listed phases, one from the Materials Project."], "structure": {"cell": {"a": 6.407, "c": 10.3}, "sites": [["Mg", "2g", 0, 0, 0.2421], ["Mg", "3j", 0.8298, 0.1702, 0], ["Mg", "3k", 0.835, 0.165, 0.5], ["Mg", "6n", 0.4973, 0.5027, 0.2458], ["Zr", "1c", "1/3", "2/3", 0], ["Bi", "1d", "1/3", "2/3", 0.5]], "relaxed_in": "r²SCAN", "before_relaxation": {"source": "a calculated one from the Alexandria database", "space_group": "P-6m2", "cell": {"a": 6.444, "c": 10.347}, "sites": [["Mg", "2g", 0, 0, 0.2442], ["Mg", "3j", 0.8302, 0.1698, 0], ["Mg", "3k", 0.8348, 0.1652, 0.5], ["Mg", "6n", 0.4973, 0.5027, 0.2445], ["Zr", "1c", "1/3", "2/3", 0], ["Bi", "1d", "1/3", "2/3", 0.5]]}}, "values": {"formation_energy_eV_per_atom": -0.008, "energy_above_hull_meV_per_atom": 75, "cohesive_energy_eV_per_atom": 2.0, "band_gap_eV": 0.0, "states_at_fermi_level_per_eV_per_atom": 0.46, "unenhanced_sommerfeld_coefficient_mJ_per_K2_per_mol_of_atoms": 1.09, "density_g_per_cm3": 2.9, "volume_Å3_per_atom": 22.89, "magnetic_order": "none", "formation_energy_with_spin_orbit_eV_per_atom": -0.003, "band_gap_with_spin_orbit_eV": 0.0, "states_at_fermi_level_with_spin_orbit_per_eV_per_atom": 0.45, "dimensions_of_bonding": 3, "is_polar": false, "nearest_neighbours_Å": {"Mg–Zr": 3.12, "Mg–Mg": 3.13, "Mg–Bi": 3.19}, "neighbours": {"Mg1": "12 Mg (3 at 3.13, 6 at 3.20 and 3 at 3.23 Å) [anticuboctahedron]", "Mg2": "10 Mg (6 at 3.13, 2 at 3.14 and 2 at 3.27 Å) and 2 Zr at 3.20 Å [anticuboctahedron]", "Mg3": "10 Mg (2 at 3.17, 4 at 3.22 and 4 at 3.23 Å) and 2 Bi at 3.20 Å [anticuboctahedron]", "Mg4": "1 Zr at 3.12 Å, 10 Mg at 3.13 to 3.25 Å and 1 Bi at 3.19 Å [anticuboctahedron]", "Zr": "12 Mg (6 at 3.12 and 6 at 3.20 Å) [anticuboctahedron]", "Bi": "12 Mg (6 at 3.19 and 6 at 3.20 Å) [anticuboctahedron]"}, "lowest_mixture_of_other_formulas": [{"formula": "Mg", "share_of_atoms": 0.812}, {"formula": "MgZrBi", "space_group": "P4/nmm", "share_of_atoms": 0.188, "formation_energy_eV_per_atom": -0.441, "structure_is_from": "Alexandria"}], "energy_above_that_mixture_meV_per_atom": 75}, "notes_on_the_results": {"notes": ["Another structure of this formula, one from the Materials Project in space group Amm2, lies 1 meV per atom below the crystal, which counts as a tie, and has nearly the same volume.", "No lower state came from starting with parallel or opposed spins."]}, "run_times": {"relaxation_and_ground_state": ["The learned potential PET-MAD, first guess at the structure, which DFT may not use (16 atoms): 11 s on 4 vCPUs (AMD EPYC).", "r²SCAN single point, 4 runs (16 atoms): from 22 s (144 k-points, light settings) to 57 s (144 k-points, spin-polarised, light settings) on 4 vCPUs (Intel Xeon), summing to 2.7 min.", "r²SCAN single point, 4 runs: from 15 s to 48 s (both of those: 32 atoms, 72 k-points, spin-polarised, light settings) on 16 vCPUs, summing to 2.0 min.", "r²SCAN relaxation, 2 runs (16 atoms, 4 steps): 14 s (144 k-points) and 33 s (847 k-points) on 16 vCPUs (Intel Xeon).", "r²SCAN single point with band energies (16 atoms, 144 k-points, bands at 74 k-points): 12 s on 16 vCPUs (AMD EPYC).", "r²SCAN single point with density of states (16 atoms, 75 k-points, 600-point k-mesh for the density of states): 8 s on 16 vCPUs (AMD EPYC).", "r²SCAN+SOC single point with density of states (16 atoms, 75 k-points, 600-point k-mesh for the density of states): 48 s on 16 vCPUs (Intel Xeon).", "Together these used 75 vCPU-minutes."]}}